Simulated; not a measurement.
{"formula": "BaMnSi3O9", "space_group": "P-6c2", "property": "infrared spectrum", "method": {"name": "r²SCAN+U (U = 1.7 eV on Mn), from the harmonic vibrations at Γ and the Born charges, with those charges from Berry phases, and with the electronic permittivity in HSE06", "program": "dft", "known_error": "In our tests of r²SCAN on 200 measured infrared and Raman lines of 41 crystals, half of the frequencies were within 1.6% and nine in ten within 7%, soft ones worst, but no intensity was compared with a measurement; none of those tests was on a magnet."}, "notes": ["In our tests HSE06's electronic permittivity was 5% below the measured one in MnO, and 7 to 25% below PBEsol+U's in four oxides.", "By symmetry, the optical modes are 7A1′ + 12E″, seen in Raman spectra alone; 6A2″, seen in infrared spectra alone; 15E′, seen in both Raman and infrared spectra; and 5A1″ + 9A2′, seen in neither.", "Only a few kinds of bond are examined in naming a mode's motion, so it may also stretch others.", "The magnetic order has less symmetry than the atoms, and the modes are averaged over its domains, so any splitting that it causes is left out.", "The lines are at their harmonic, transverse frequencies. Stability away from Γ wasn't calculated. Intensities are areas, averaged over directions and for a mole of the formula as it's written. A relative one has the largest as 100, and is null where symmetry forbids the line. Brackets give the direction of the field that is absorbed. Only the main shares of the kinetic energy are given.", "The remaining notes are on the crystal's structure and ground state.", "In our tests on oxides, the gap in r²SCAN with a U missed measured ones by 0.5 eV on average, and was about as often too wide as too narrow.", "r²SCAN+U can choose the wrong magnetic order, or give one to a crystal that really has none."], "values": {"infrared_active_lines": 21, "strongest_line_cm-1": 927, "its_intensity_km_per_mol": 4139, "total_intensity_km_per_mol": 13399, "highest_polar_longitudinal_frequency_cm-1": 1114, "lines": [{"frequency_cm-1": 73, "symmetry": "A2″ (∥ c)", "relative_intensity": 1, "raman_active": false, "kinetic_energy": "Ba 67%, O 17%"}, {"frequency_cm-1": 78, "symmetry": "E″", "relative_intensity": null, "raman_active": true, "kinetic_energy": "Ba 91%"}, {"frequency_cm-1": 78, "symmetry": "A2′", "relative_intensity": null, "raman_active": false, "kinetic_energy": "Ba 96%"}, {"frequency_cm-1": 106, "symmetry": "E″", "relative_intensity": null, "raman_active": true, "kinetic_energy": "O 87%", "motion": "turns Si₃O₉ groups"}, {"frequency_cm-1": 116, "symmetry": "E′ (⊥ c)", "relative_intensity": 5, "raman_active": true, "kinetic_energy": "Ba 67%, O 18%"}, {"frequency_cm-1": 151, "symmetry": "A2″ (∥ c)", "relative_intensity": 0, "raman_active": false, "kinetic_energy": "O 96%", "motion": "bends Si₃O₉ groups"}, {"frequency_cm-1": 168, "symmetry": "E′ (⊥ c)", "relative_intensity": 0, "raman_active": true, "kinetic_energy": "O 61%, Si 38%", "motion": "shifts Si₃O₉ groups"}, {"frequency_cm-1": 177, "symmetry": "E″", "relative_intensity": null, "raman_active": true, "kinetic_energy": "O 76%, Mn 20%"}, {"frequency_cm-1": 204, "symmetry": "A1″", "relative_intensity": null, "raman_active": false, "kinetic_energy": "O 81%, Si 19%", "motion": "bends Si₃O₉ groups"}, {"frequency_cm-1": 204, "symmetry": "A2′", "relative_intensity": null, "raman_active": false, "kinetic_energy": "O 66%, Si 26%", "motion": "turns Si₃O₉ groups"}, {"frequency_cm-1": 222, "symmetry": "E″", "relative_intensity": null, "raman_active": true, "kinetic_energy": "O 85%", "motion": "bends Si₃O₉ groups"}, {"frequency_cm-1": 227, "symmetry": "E″", "relative_intensity": null, "raman_active": true, "kinetic_energy": "O 87%", "motion": "bends Si₃O₉ groups"}, {"frequency_cm-1": 258, "symmetry": "E″", "relative_intensity": null, "raman_active": true, "kinetic_energy": "O 54%, Mn 24%, Si 21%"}, {"frequency_cm-1": 260, "symmetry": "E′ (⊥ c)", "relative_intensity": 0, "raman_active": true, "kinetic_energy": "O 63%, Mn 19%, Si 18%", "motion": "bends Si₃O₉ groups"}, {"frequency_cm-1": 276, "symmetry": "A1′", "relative_intensity": null, "raman_active": true, "kinetic_energy": "Si 52%, O 48%", "motion": "turns Si₃O₉ groups"}, {"frequency_cm-1": 286, "symmetry": "E′ (⊥ c)", "relative_intensity": 0, "raman_active": true, "kinetic_energy": "O 86%", "motion": "bends Si₃O₉ groups"}, {"frequency_cm-1": 286, "symmetry": "A1″", "relative_intensity": null, "raman_active": false, "kinetic_energy": "O 85%"}, {"frequency_cm-1": 306, "symmetry": "A2′", "relative_intensity": null, "raman_active": false, "kinetic_energy": "O 67%, Si 32%", "motion": "bends Si₃O₉ groups"}, {"frequency_cm-1": 345, "symmetry": "A2″ (∥ c)", "relative_intensity": 23, "raman_active": false, "kinetic_energy": "O 59%, Mn 40%"}, {"frequency_cm-1": 348, "symmetry": "A1′", "relative_intensity": null, "raman_active": true, "kinetic_energy": "O 83%, Si 17%", "motion": "bends Si₃O₉ groups"}, {"frequency_cm-1": 354, "symmetry": "A2′", "relative_intensity": null, "raman_active": false, "kinetic_energy": "Mn 74%"}, {"frequency_cm-1": 379, "symmetry": "E′ (⊥ c)", "relative_intensity": 0, "raman_active": true, "kinetic_energy": "O 42%, Si 39%, Mn 18%", "motion": "bends Si₃O₉ groups"}, {"frequency_cm-1": 392, "symmetry": "E′ (⊥ c)", "relative_intensity": 8, "raman_active": true, "kinetic_energy": "O 74%, Si 25%", "motion": "bends Si₃O₉ groups"}, {"frequency_cm-1": 400, "symmetry": "E′ (⊥ c)", "relative_intensity": 9, "raman_active": true, "kinetic_energy": "O 86%", "motion": "bends Si₃O₉ groups"}, {"frequency_cm-1": 404, "symmetry": "A2″ (∥ c)", "relative_intensity": 1, "raman_active": false, "kinetic_energy": "O 82%, Mn 16%", "motion": "bends Si₃O₉ groups"}, {"frequency_cm-1": 409, "symmetry": "E″", "relative_intensity": null, "raman_active": true, "kinetic_energy": "O 76%, Si 22%", "motion": "bends Si₃O₉ groups"}, {"frequency_cm-1": 422, "symmetry": "E″", "relative_intensity": null, "raman_active": true, "kinetic_energy": "O 83%", "motion": "bends Si₃O₉ groups"}, {"frequency_cm-1": 436, "symmetry": "A1″", "relative_intensity": null, "raman_active": false, "kinetic_energy": "O 96%", "motion": "bends Si₃O₉ groups"}, {"frequency_cm-1": 447, "symmetry": "E′ (⊥ c)", "relative_intensity": 14, "raman_active": true, "kinetic_energy": "O 82%, Si 17%", "motion": "bends Si₃O₉ groups"}, {"frequency_cm-1": 503, "symmetry": "E′ (⊥ c)", "relative_intensity": 14, "raman_active": true, "kinetic_energy": "O 57%, Mn 34%", "motion": "stretches Mn–O"}, {"frequency_cm-1": 504, "symmetry": "E″", "relative_intensity": null, "raman_active": true, "kinetic_energy": "O 70%, Si 30%", "motion": "bends Si₃O₉ groups"}, {"frequency_cm-1": 516, "symmetry": "A2′", "relative_intensity": null, "raman_active": false, "kinetic_energy": "O 79%, Si 21%", "motion": "bends Si₃O₉ groups"}, {"frequency_cm-1": 539, "symmetry": "A1′", "relative_intensity": null, "raman_active": true, "kinetic_energy": "O 85%", "motion": "bends Si₃O₉ groups"}, {"frequency_cm-1": 565, "symmetry": "A1′", "relative_intensity": null, "raman_active": true, "kinetic_energy": "O 90%", "motion": "bends Si₃O₉ groups"}, {"frequency_cm-1": 565, "symmetry": "A2′", "relative_intensity": null, "raman_active": false, "kinetic_energy": "O 93%", "motion": "bends Si₃O₉ groups"}, {"frequency_cm-1": 568, "symmetry": "E″", "relative_intensity": null, "raman_active": true, "kinetic_energy": "O 50%, Mn 29%, Si 21%", "motion": "bends Si₃O₉ groups"}, {"frequency_cm-1": 585, "symmetry": "A2″ (∥ c)", "relative_intensity": 0, "raman_active": false, "kinetic_energy": "O 55%, Si 24%, Mn 21%", "motion": "bends Si₃O₉ groups"}, {"frequency_cm-1": 587, "symmetry": "A1″", "relative_intensity": null, "raman_active": false, "kinetic_energy": "O 75%, Si 25%", "motion": "bends Si₃O₉ groups"}, {"frequency_cm-1": 629, "symmetry": "A1′", "relative_intensity": null, "raman_active": true, "kinetic_energy": "Si 59%, O 41%", "motion": "stretches Si–O symmetrically"}, {"frequency_cm-1": 650, "symmetry": "A2′", "relative_intensity": null, "raman_active": false, "kinetic_energy": "Si 56%, O 30%", "motion": "stretches Si–O symmetrically"}, {"frequency_cm-1": 742, "symmetry": "E′ (⊥ c)", "relative_intensity": 0, "raman_active": true, "kinetic_energy": "Si 60%, O 40%", "motion": "stretches Si–O"}, {"frequency_cm-1": 750, "symmetry": "E′ (⊥ c)", "relative_intensity": 35, "raman_active": true, "kinetic_energy": "Si 59%, O 39%", "motion": "stretches Si–O"}, {"frequency_cm-1": 921, "symmetry": "E′ (⊥ c)", "relative_intensity": 77, "raman_active": true, "kinetic_energy": "O 72%, Si 28%", "motion": "stretches Si–O"}, {"frequency_cm-1": 927, "symmetry": "A2″ (∥ c)", "relative_intensity": 100, "raman_active": false, "kinetic_energy": "O 57%, Si 43%", "motion": "stretches Si–O antisymmetrically"}, {"frequency_cm-1": 938, "symmetry": "E′ (⊥ c)", "relative_intensity": 0, "raman_active": true, "kinetic_energy": "O 73%, Si 27%", "motion": "stretches Si–O"}, {"frequency_cm-1": 953, "symmetry": "E″", "relative_intensity": null, "raman_active": true, "kinetic_energy": "O 62%, Si 38%", "motion": "stretches Si–O antisymmetrically"}, {"frequency_cm-1": 956, "symmetry": "A2′", "relative_intensity": null, "raman_active": false, "kinetic_energy": "O 77%, Si 23%", "motion": "stretches Si–O antisymmetrically"}, {"frequency_cm-1": 963, "symmetry": "A1′", "relative_intensity": null, "raman_active": true, "kinetic_energy": "O 79%, Si 21%", "motion": "stretches Si–O antisymmetrically"}, {"frequency_cm-1": 974, "symmetry": "E″", "relative_intensity": null, "raman_active": true, "kinetic_energy": "O 64%, Si 36%", "motion": "stretches Si–O antisymmetrically"}, {"frequency_cm-1": 1015, "symmetry": "E′ (⊥ c)", "relative_intensity": 6, "raman_active": true, "kinetic_energy": "O 86%", "motion": "stretches Si–O"}, {"frequency_cm-1": 1021, "symmetry": "A2′", "relative_intensity": null, "raman_active": false, "kinetic_energy": "O 72%, Si 27%", "motion": "stretches Si–O"}, {"frequency_cm-1": 1022, "symmetry": "E′ (⊥ c)", "relative_intensity": 29, "raman_active": true, "kinetic_energy": "O 86%", "motion": "stretches Si–O"}, {"frequency_cm-1": 1050, "symmetry": "A1′", "relative_intensity": null, "raman_active": true, "kinetic_energy": "O 74%, Si 26%", "motion": "stretches Si–O"}, {"frequency_cm-1": 1129, "symmetry": "A1″", "relative_intensity": null, "raman_active": false, "kinetic_energy": "O 62%, Si 38%", "motion": "stretches Si–O antisymmetrically"}]}, "structure": {"cell": {"a": 6.584, "c": 9.639}, "sites": [["Ba", "2a", 0, 0, 0], ["Mn", "2c", "1/3", "2/3", 0], ["Si", "6k", 0.4529, 0.0383, 0.25], ["O", "6k", 0.4067, 0.263, 0.25], ["O", "12l", 0.1009, 0.4266, 0.1103]], "relaxed_in": "r²SCAN+U (U = 1.7 eV on Mn)", "starting_structure": "a guess, made by putting other elements into another crystal's structure, and relaxing or resizing it with learned potentials"}, "ground_state": {"method": "r²SCAN+U", "program": "dft", "energy_above_hull_meV_per_atom": 0, "magnetic_order": "antiferromagnetic"}, "notes_on_the_results": {"notes": ["The Born charges, as means over directions and each element's atoms, are 2.77 for Ba, 4.02 for Mn, 3.67 for Si and −1.98 for O. A line's dipole needn't follow from the mean Born charges, since their principal values run from 2.12 to 3.10 for Ba, from 2.82 to 4.15 for Si and from −3.36 to −1.04 for O."]}, "run_times": {"this_property": ["r²SCAN+U finite-difference Γ-point phonons with their ground state (56 atoms, 24 k-points, spin-polarised): 21 min on 16 vCPUs (Intel Xeon).", "r²SCAN+U single point with Berry-phase polarisation, 49 runs (56 atoms, 45 k-points, spin-polarised): 30 s to 2.5 min each on 16 vCPUs, summing to 70 min.", "HSE06 single point (56 atoms, 8 k-points, spin-polarised): 2.6 min on 16 vCPUs (Intel Xeon).", "HSE06 DFPT permittivity and Born charges with their ground state (56 atoms, 8 k-points, further k-points of its own for the field's response, spin-polarised): 15 min on 32 vCPUs (Intel Xeon).", "Together these used 33 vCPU-hours."]}}